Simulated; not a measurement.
{"formula": "Zr6NiAu2", "space_group": "P-62m", "property": "relaxed structure and formation energy", "method": {"name": "r²SCAN", "program": "our DFT code", "known_error": "On alloys and other crystals with few anions or none in our tests, it missed measured formation enthalpies by 0.05 eV per atom and volumes by 1.5% on average. Its competing phases and elements may have used any of our builds. Put on one zero, their energies agreed within 0.13 meV per atom in nine of ten, but about one magnetic run in fifty ended in another state."}, "notes": ["A learned potential took the relaxation's first steps, and DFT finished it. No distortion of lower symmetry was looked for, except any that an order of spins or orbitals brings, so the crystal may be unstable against one.", "The values with spin–orbit coupling rest on a further run, with no atom moved. All the others leave it out. In our tests on six compounds, our DFT code and VASP differed by 0.01 eV per atom on average in the coupling's effect on the formation energy.", "The hull is built from a list of measured and predicted phases of these elements, in the same method. Most of those were relaxed by a learned potential and then loosely by DFT, which in a few left the potential's cell as it was.", "In our tests the cohesive energies of 22 transition metals missed by 0.4 eV per atom on average, and a compound carries its elements' errors in proportion.", "The states at the Fermi level are averaged over about 0.1 eV.", "A label such as Zr1 counts that element's sites, in the structure's order.", "The formation energy is relative to ω-Zr (lower in r²SCAN than its usual form), ferromagnetic fcc Ni and fcc Au.", "Our list of phases has no other structure of this formula, so none was compared."], "values": {"formation_energy_eV_per_atom": -0.358, "energy_above_hull_meV_per_atom": 61, "cohesive_energy_eV_per_atom": 5.43, "band_gap_eV": 0.0, "states_at_fermi_level_per_eV_per_atom": 1.33, "unenhanced_sommerfeld_coefficient_mJ_per_K2_per_mol_of_atoms": 3.13, "density_g_per_cm3": 9.1, "volume_Å3_per_atom": 20.28, "magnetic_order": "none", "formation_energy_with_spin_orbit_eV_per_atom": -0.383, "band_gap_with_spin_orbit_eV": 0.0, "states_at_fermi_level_with_spin_orbit_per_eV_per_atom": 1.28, "dimensions_of_bonding": 3, "is_polar": false, "nearest_neighbours_Å": {"Zr–Ni": 2.57, "Zr–Au": 2.94}, "neighbours": {"Zr1": "4 Au at 2.94 Å, 1 Ni at 3.18 Å and 8 Zr (6 at 3.25 and 2 at 3.36 Å)", "Zr2": "2 Ni at 2.57 Å (81° apart), 2 Au at 3.04 Å and 10 Zr (6 at 3.25, 2 at 3.36 and 2 at 3.38 Å)", "Ni": "9 Zr (6 at 2.57 and 3 at 3.18 Å)", "Au": "9 Zr (6 at 2.94 and 3 at 3.04 Å) and 2 Au at 3.36 Å"}, "shortest_distances_of_other_pairs_Å": {"Ni–Ni": 3.36}, "lowest_mixture_of_other_formulas": [{"formula": "Zr3Au", "space_group": "Pm-3n", "share_of_atoms": 0.444, "formation_energy_eV_per_atom": -0.375, "structure_is_from": "the Materials Project"}, {"formula": "Zr2Au", "space_group": "I4/mmm", "share_of_atoms": 0.333, "formation_energy_eV_per_atom": -0.452, "structure_is_from": "the Materials Project"}, {"formula": "ZrNi", "space_group": "Cmcm", "share_of_atoms": 0.222, "formation_energy_eV_per_atom": -0.456, "structure_is_from": "the Materials Project"}], "energy_above_that_mixture_meV_per_atom": 61}, "structure": {"cell": {"a": 7.919, "c": 3.36}, "sites": [["Zr", "3f", 0.4017, 0, 0], ["Zr", "3g", 0.7536, 0, 0.5], ["Ni", "1a", 0, 0, 0], ["Au", "2d", "1/3", "2/3", 0.5]], "relaxed_in": "r²SCAN", "before_relaxation": {"source": "a calculated one from the Alexandria database", "space_group": "P-62m", "cell": {"a": 7.994, "c": 3.339}, "sites": [["Zr", "3f", 0.3985, 0, 0], ["Zr", "3g", 0.7509, 0, 0.5], ["Ni", "1a", 0, 0, 0], ["Au", "2d", "1/3", "2/3", 0.5]]}}, "notes_on_the_results": {"notes": ["No lower state came from starting with parallel or opposed spins."]}, "run_times": {"relaxation_and_ground_state": ["The learned potential PET-OMat, first guess at the structure, which DFT may not use (9 atoms): 7 s on 4 vCPUs (AMD EPYC).", "Our DFT code, r²SCAN single point, 15 runs (9 atoms): from 11 s (275 k-points, light settings) to 49 s (275 k-points, spin-polarised, light settings) on 4 vCPUs (AMD EPYC), summing to 7.0 min.", "Our DFT code, r²SCAN single point, 4 runs (18 atoms, spin-polarised, light settings): from 25 s (150 k-points) to 50 s (198 k-points) on 16 vCPUs (AMD EPYC), summing to 2.4 min.", "Our DFT code, r²SCAN relaxation (9 atoms, 275 k-points, 5 steps): 25 s on 4 vCPUs (AMD EPYC).", "Our DFT code, r²SCAN single point with band energies (9 atoms, 300 k-points, bands at 144 k-points): 15 s on 16 vCPUs (AMD EPYC).", "Our DFT code, r²SCAN single point with density of states (9 atoms, 144 k-points, 1,152-point k-mesh for the density of states): 18 s on 4 vCPUs (AMD EPYC).", "Our DFT code, r²SCAN+SOC single point with density of states (9 atoms, 144 k-points, 1,152-point k-mesh for the density of states): 25 s on 16 vCPUs (AMD EPYC).", "Together these used 80 vCPU-minutes."]}}